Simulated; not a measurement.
{"formula": "Ta2Co", "space_group": "I4/mcm", "property": "electron–phonon coupling and superconductivity", "method": {"name": "Harmonic phonons and their coupling to the electrons by linear response in r²SCAN, without spin–orbit coupling, and then the isotropic Eliashberg equations, with an assumed μ* of 0.13, the conventional value (arXiv:cond-mat/9604124), which we take at the phonons' root mean square energy", "program": "dft", "known_error": "In our tests on 39 superconductors it gave 0.3 to 5.5 times the measured transition temperature, and typically 1.3 times, on 20 its λ was typically 1.5 times the value inferred from experiment, and a few metals that hardly superconduct, or don't, got transitions of up to 12 K."}, "notes": ["The mesh of phonons stands for a supercell 15 Å wide. The electrons' smearing of 0.4 eV, with which the phonons were calculated, can hide a weak charge-density wave. For the sums over the Fermi surface, the phonons and their coupling were interpolated onto a much denser mesh.", "Spin–orbit coupling is left out, which may matter with Ta.", "Our own script gets the gap at 0 K, which is Δ and not 2Δ, from the isotropic transition by Mitrović's fit, the coherence length from that gap, and the penetration depth from λ and the plasma energy, as means over directions for a crystal without defects."], "caution": "Some of these results are doubtful; see the notes after them.", "structure": {"cell": {"a": 6.079, "c": 4.966}, "sites": [["Ta", "8h", 0.1614, 0.6614, 0], ["Co", "4a", 0, 0, 0.25]], "relaxed_in": "r²SCAN", "starting_structure": "a measured one from the Crystallography Open Database"}, "values": {"electron_phonon_coupling_lambda": 0.54, "lambda_by_the_element_that_moves": {"Ta": 0.41, "Co": 0.13}, "three_lowest_branches_share_of_lambda_percent": 32, "most_strongly_coupled_share_of_the_zone_that_gives_half_of_lambda_percent": 46, "superconducting_temperature_K": 1.6, "superconducting_temperature_at_other_mu_star_K": {"0.10": 2.5, "0.16": 0.88}, "superconducting_temperature_anisotropic_K": 1.7, "superconducting_temperature_by_mcmillans_formula_K": 1.8, "superconducting_temperature_by_allen_and_dynes_formula_K": 1.8, "superconducting_gap_meV": 0.24, "gap_spread_percent": 43, "london_penetration_depth_nm": 67, "coherence_length_nm": 190, "sommerfeld_coefficient_with_phonon_enhancement_mJ_per_K2_per_mol_of_formula_units": 8.1, "states_of_both_spins_at_fermi_level_per_eV_per_atom": 0.74, "plasma_energy_eV": 3.7, "root_mean_square_fermi_speed_1e6_m_per_s": 0.33, "coupling_weighted_logarithmic_mean_phonon_energy_meV": 15, "coupling_weighted_root_mean_square_phonon_energy_meV": 18, "lambda_times_mean_square_phonon_energy_meV2": 170, "phonon_energy_below_which_half_of_lambda_lies_meV": 14, "highest_phonon_energy_meV": 41}, "measured": ["Measured: superconducting temperature 0.82 K (C16)."], "ground_state": {"method": "r²SCAN", "program": "dft", "energy_above_hull_meV_per_atom": 0, "magnetic_order": "none"}, "notes_on_the_results": {"notes": ["The density of states is averaged over much less than 0.1 eV, and a mean over that range differs from it.", "The anisotropic transition temperature is from equations that let the gap vary over the Fermi surface, and follow the density of states away from the Fermi level. At a quarter of that temperature, the middle 90% of the states at the Fermi level have gaps of 0.20 to 0.31 meV, a spread of 43% of their mean.", "With an eighth of the points on the mesh for the Fermi surface, λ comes out 4% higher, and the transition 0.3 K higher. The full mesh's density of states is within 3% of the converged one. The phonons' own mesh wasn't refined. The phonons were calculated directly at none of the wavevectors that would double the primitive cell, so an instability there could be missed."]}, "run_times": {"this_property": ["r²SCAN single point, 2 runs (6 atoms): 10 s (5×5×5 k-mesh) and 12 s (10×10×10 k-mesh) on 4 vCPUs (AMD EPYC).", "r²SCAN relaxation (6 atoms, 432 k-points, 5 steps): 10 s on 4 vCPUs (AMD EPYC).", "r²SCAN DFPT electron–phonon coupling with its ground state, Boltzmann resistivity and Eliashberg equations (6 atoms, 6×6×6 k-mesh, 3×3×3 q-mesh, 18×18×18 fine k- and q-mesh): 43 min on 60 vCPUs (Intel Xeon).", "Together these used 43 vCPU-hours."]}}